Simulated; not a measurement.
{"formula": "LaNi2P2", "space_group": "I4/mmm", "property": "vacancy", "of": {"defect": "P vacancy", "charge": 0}, "method": {"name": "r²SCAN supercell, relaxed in a fixed cell", "program": "dft", "known_error": "In 25 pure metals the vacancy's energy was 0.3 eV from the measured one on average and up to 1.1 eV off; no alloy or metallic compound was checked, and of magnetic compounds only two oxides, whose O vacancies were 0.3 and 0.9 eV too high."}, "notes": ["It is in a supercell of 60 atoms that repeats every 10.5 Å.", "In the compound the chemical potential of P is at most its element's, and wherever it is lower, the vacancy costs less by as much."], "caution": "Some of these results are doubtful; see the notes after them.", "structure": {"cell": {"a": 3.902, "c": 10.529}, "sites": [["La", "2a", 0, 0, 0], ["Ni", "4d", 0, 0.5, 0.25], ["P", "4e", 0, 0, 0.3559]], "relaxed_in": "r²SCAN", "starting_structure": "a measured one from the Crystallography Open Database"}, "values": {"formation_energy_with_its_atom_put_in_its_element_eV": 2.52, "the_same_with_no_atom_moved_eV": 2.83, "element_as": "black P (space group Cmce; measured enthalpies usually start from red P or else from white P, which lies higher)", "change_of_net_moment_muB": 0.0}, "ground_state": {"method": "r²SCAN", "program": "dft", "energy_above_hull_meV_per_atom": 14, "magnetic_order": "none"}, "notes_on_the_results": {"notes": ["Relaxing moves the nearest atoms: 4 Ni by 0.27 Å outwards.", "One La lies 6.7 Å away, about as far as the supercell reaches, yet its bond to one P, which is 6.3 Å from the defect, goes from 3.75 to 3.90 Å. So the distortion may be that of the defect and its copies together, and a lone one's may differ. A learned potential (PET-OMat) gave DFT its first guess, and found no other low minimum by pushing the atoms around this vacancy.", "The remaining notes are on the crystal's structure and ground state.", "Its cell's c ends 9% longer than in the measured structure from which it began, which is beyond the usual error."]}, "run_times": {"this_property": ["The learned potential PET-OMat, relaxations of a supercell with a vacancy (59 atoms, 1 defect position): 20 s on 16 vCPUs (AMD EPYC).", "r²SCAN relaxation in a fixed cell, 2 runs (16 k-points): 19 s (60 atoms, 5 steps) and 23 s (59 atoms, 7 steps) on 16 vCPUs (AMD EPYC).", "r²SCAN single point, 4 runs (59 atoms): from 26 s (16 k-points, spin-polarised) to 62 s (144 k-points) on 16 vCPUs, summing to 2.7 min.", "r²SCAN single point, 2 runs (5 atoms): 7 s (192 k-points) and 12 s (1,728 k-points) on 4 vCPUs (Intel Xeon).", "Together these used 61 vCPU-minutes.", "Its runs, timed or not, include those on the perfect crystal, but not any shared ones behind its element's energy."]}}